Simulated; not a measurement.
{"material": "amorphous SiO₂/largely crystalline HfO₂ with an oxide layer of 50% In and 50% Ti", "family": "dipole layers between amorphous silica and largely crystalline hafnia", "design": {"dopant": "In", "codopant": "Ti", "share": 50}, "added_cations_1e14_per_cm2": {"In": 3.63, "Ti": 3.63}, "method": "Learned potentials made this structure. NEP89 quenched the two films, and PET-MAD relaxed them, and then, with every mass set to 25 u, melted the middle of the stack at 5000 K, held it at 3200 K for 4.5 ps, cooled it to 1400 K in 9 ps and then to 100 K, and relaxed it. r²SCAN at 500 eV (PAW, Γ point, dipole correction) then relaxed it for up to 12 steps, towards 0.12 eV/Å. Atoms tagged 0 stayed where the potentials put them, and those tagged 2 moved as one body. The undoped stacks' and crystalline oxides' values were calculated beforehand in the DFT code, with the same PAW files. A threshold shift is the vacuum step of a blank, which is the same stack with a layer of HfO₂, less this stack's.", "check_against_measurements": "This method missed its check: for six elements, differences between mean shifts were 0.32 V off, where 0.25 was allowed and predicting no change gives 0.44. That supports a large change's direction, and not its size. The other quantities are unchecked. No measured shift was compared for In. Measured with Ti alone, in other stacks: about +0.25 V for 1 nm of its oxide (Maeng et al., Applied Physics Letters 96, 082905, 2010).", "limits": "There is no silicon channel, gate metal or fixed charge, and the layer was put at the interface by hand. The potentials have no explicit long-range electrostatics. PET-MAD's energies favour large dipoles more than r²SCAN's do, so it probably exaggerates differences between layers. The slab's free faces can set its gap. The melt's height is fixed by an assumed volume for each oxide, which the added thickness mostly repeats.", "note": "This is one small glass. Its step scatters from glass to glass by 0.6 to 1.2 V, depending on the layer, so only the mean of many is a prediction. A state's shares are as the DFT code divides it among the atoms, and another division would give other shares.", "zero_of_the_shifts": "The blank only adds HfO₂ to HfO₂, which should shift nothing, yet its vacuum step lies 0.26 ± 0.05 V from that of the stack with no layer, for an unknown cause. So the zero of these shifts is unsure by about that much, and those from the blank were mostly more negative than the measured ones. This layer's mean shift is negative from the blank and positive from the stack with no layer, so the calculation doesn't show which way it moves a threshold.", "threshold_shift_of_all_cells_V": {"mean": -0.048, "standard_error": 0.059, "cells": 126, "mean_from_the_stack_with_no_layer": 0.223}, "r2SCAN": {"vacuum_step_hafnia_less_silica_eV": -1.987, "slab_gap_eV": 3.126, "highest_filled_state_shares": {"Si": 0.03, "O": 0.94, "Hf": 0.0, "Ti": 0.01, "In": 0.01}, "lowest_empty_state_shares": {"Si": 0.01, "O": 0.2, "Hf": 0.01, "Ti": 0.77, "In": 0.02}, "threshold_shift_V": 0.121, "largest_force_left_eV_per_angstrom": 0.084, "dopants": {"In": {"effective_coordination_number": 4.59, "oxygen_bond_angstrom": 2.131, "share_of_its_oxygens_on_Si": 0.38, "share_of_its_oxygens_on_Hf": 0.5}, "Ti": {"effective_coordination_number": 4.73, "oxygen_bond_angstrom": 1.914, "share_of_its_oxygens_on_Si": 0.44, "share_of_its_oxygens_on_Hf": 0.44}}, "Si_O_Si_bridges": 42, "oxygens_on_one_Si": 12, "O_O_bonds": 0}, "structure_from_the_learned_potentials": {"cell_angstrom": [10.5, 10.5, 29.0], "elements": "Si O O O O Si O Si O O O O O O O O Si O O O O Si Si O Si Si Si Si O O O O O O O O O Si O O O Si Si O O O Si O Si Si Si Si O O Si O O O O O O O Si Si O O Si Si O Si O O O O O O O Hf O O O O O O Hf Hf Hf Hf Hf Hf Hf O O Hf Hf Hf Hf Hf Hf Hf Hf Hf Hf O O O O O Hf O O O Hf O O Hf O O O O O O O O O O O O O Hf O O Hf O O O O O Hf O O O O O Ti O O O O O Ti In Ti O In O O O In O O O O O Ti In", "tags": "0000011001100101111111111000100010000001101111100111010010010100111111102211121211121211122221211111122122122111212211122212221222112222111221121111111111111111111111", "positions_angstrom": [[9.438, 1.567, 7.383], [3.667, 6.087, 7.542], [10.252, 8.343, 5.762], [7.912, 2.169, 7.536], [0.241, 3.894, 8.664], [0.681, 6.964, 11.607], [8.654, 9.657, 13.038], [0.986, 3.529, 7.29], [6.335, 0.138, 7.297], [6.883, 5.648, 11.48], [3.754, 9.574, 12.51], [3.45, 8.221, 9.065], [4.907, 9.695, 5.405], [0.978, 1.663, 11.253], [9.073, 8.654, 8.262], [5.618, 4.93, 14.152], [1.737, 4.063, 14.069], [6.709, 3.092, 11.338], [0.73, 5.527, 10.823], [4.072, 7.309, 13.751], [2.229, 7.506, 11.843], [6.32, 6.891, 10.66], [8.693, 0.26, 11.852], [3.074, 3.366, 13.543], [10.11, 4.936, 9.764], [6.342, 1.71, 7.652], [2.511, 9.424, 8.475], [1.383, 8.343, 5.966], [10.228, 6.914, 12.952], [2.467, 2.821, 7.413], [5.47, 8.047, 7.346], [5.261, 2.635, 6.836], [5.015, 1.259, 11.876], [9.355, 0.16, 6.602], [1.267, 4.969, 6.616], [10.402, 2.577, 6.527], [9.43, 6.233, 9.002], [3.481, 10.419, 5.817], [10.253, 1.352, 8.777], [1.736, 10.275, 9.592], [5.515, 6.419, 9.331], [2.72, 5.62, 6.296], [4.828, 0.155, 13.058], [8.965, 4.208, 10.656], [5.874, 1.768, 9.24], [5.114, 7.641, 11.471], [0.312, 1.877, 12.762], [7.583, 8.795, 6.017], [6.082, 9.27, 6.482], [6.22, 1.665, 10.823], [3.743, 7.967, 12.296], [9.106, 7.71, 9.568], [2.229, 6.995, 5.532], [9.772, 10.31, 10.742], [9.071, 9.065, 6.673], [2.196, 9.582, 5.247], [9.204, 1.647, 12.523], [1.453, 8.596, 7.572], [3.56, 4.339, 5.629], [7.622, 7.811, 10.273], [3.37, 10.364, 7.457], [10.356, 7.936, 10.594], [4.518, 7.212, 8.354], [3.714, 2.834, 6.316], [9.479, 5.626, 15.2], [8.164, 4.202, 13.264], [9.293, 6.984, 14.286], [7.734, 4.278, 11.74], [0.844, 0.837, 13.873], [0.463, 0.672, 10.071], [7.311, 0.491, 11.058], [3.457, 1.497, 5.386], [0.277, 9.763, 21.727], [3.782, 1.989, 21.935], [7.439, 2.972, 18.242], [6.887, 0.573, 17.71], [1.97, 0.559, 19.567], [7.28, 0.517, 23.315], [5.519, 3.598, 19.942], [7.276, 9.763, 21.728], [9.908, 5.503, 17.879], [7.01, 6.069, 18.734], [1.979, 3.23, 20.045], [5.528, 6.924, 23.746], [7.481, 4.402, 19.682], [3.78, 0.515, 23.314], [8.72, 1.402, 17.291], [7.164, 9.928, 19.482], [2.27, 7.277, 18.406], [2.029, 8.354, 22.211], [9.029, 3.107, 22.231], [9.027, 4.481, 23.7], [2.03, 1.667, 23.75], [8.893, 7.154, 18.67], [5.529, 8.354, 22.211], [0.251, 9.822, 19.521], [1.996, 1.956, 18.162], [5.562, 2.147, 18.118], [5.685, 7.222, 17.601], [3.617, 4.538, 19.624], [3.863, 9.942, 19.56], [7.278, 5.773, 23.325], [3.778, 5.774, 23.325], [5.511, 8.693, 20.024], [9.028, 6.923, 23.746], [5.527, 9.728, 23.678], [4.175, 6.207, 18.704], [2.026, 4.481, 23.7], [5.53, 3.106, 22.232], [4.255, 6.575, 16.051], [3.676, 3.227, 18.078], [9.08, 0.458, 19.11], [0.278, 5.773, 23.324], [5.435, 0.763, 19.715], [3.777, 4.514, 21.746], [0.28, 0.517, 23.314], [8.983, 8.639, 20.12], [3.849, 8.638, 17.928], [1.843, 5.745, 19.61], [0.278, 4.515, 21.744], [5.528, 4.482, 23.699], [7.279, 4.516, 21.745], [2.151, 8.598, 20.052], [0.279, 1.992, 21.935], [9.032, 9.726, 23.679], [2.027, 6.923, 23.744], [5.965, 2.871, 16.111], [3.779, 7.237, 21.929], [0.278, 7.237, 21.927], [9.029, 8.352, 22.211], [9.627, 8.323, 15.171], [9.122, 3.272, 20.171], [2.031, 3.106, 22.231], [9.03, 1.666, 23.753], [7.278, 7.236, 21.928], [7.281, 1.991, 21.936], [6.682, 6.058, 16.228], [5.86, 8.588, 15.827], [0.167, 4.51, 19.627], [5.532, 1.666, 23.753], [2.03, 9.728, 23.679], [1.697, 6.425, 16.701], [9.104, 5.845, 20.155], [3.774, 9.762, 21.726], [7.684, 9.361, 14.553], [0.269, 8.213, 18.316], [0.538, 3.436, 13.179], [0.509, 0.614, 17.253], [3.798, 0.763, 17.57], [2.28, 8.839, 15.409], [2.633, 6.935, 15.22], [7.495, 4.273, 15.195], [5.714, 6.638, 14.68], [0.418, 3.232, 17.992], [4.12, 9.81, 16.005], [4.25, 0.834, 14.453], [7.375, 8.455, 18.098], [1.883, 5.687, 14.08], [4.629, 2.996, 14.635], [1.411, 3.7, 15.652], [6.221, 10.014, 13.616], [8.592, 0.148, 15.68], [9.05, 3.146, 16.13], [7.641, 7.328, 14.078], [10.382, 4.41, 16.416], [0.392, 10.015, 15.359]]}, "structure_after_r2SCAN": {"cell_angstrom": [10.5, 10.5, 29.0], "elements": "Si O O O O Si O Si O O O O O O O O Si O O O O Si Si O Si Si Si Si O O O O O O O O O Si O O O Si Si O O O Si O Si Si Si Si O O Si O O O O O O O Si Si O O Si Si O Si O O O O O O O Hf O O O O O O Hf Hf Hf Hf Hf Hf Hf O O Hf Hf Hf Hf Hf Hf Hf Hf Hf Hf O O O O O Hf O O O Hf O O Hf O O O O O O O O O O O O O Hf O O Hf O O O O O Hf O O O O O Ti O O O O O Ti In Ti O In O O O In O O O O O Ti In", "tags": "0000011001100101111111111000100010000001101111100111010010010100111111102211121211121211122221211111122122122111212211122212221222112222111221121111111111111111111111", "positions_angstrom": [[9.438, 1.567, 7.383], [3.667, 6.087, 7.542], [10.252, 8.343, 5.762], [7.912, 2.169, 7.536], [0.241, 3.894, 8.664], [0.756, 6.991, 11.512], [8.629, 9.622, 12.933], [0.986, 3.529, 7.29], [6.335, 0.138, 7.297], [6.925, 5.688, 11.438], [3.783, 9.628, 12.31], [3.45, 8.221, 9.065], [4.907, 9.695, 5.405], [0.983, 1.685, 11.202], [9.073, 8.654, 8.262], [5.616, 4.926, 13.97], [1.831, 4.06, 13.819], [6.726, 3.148, 11.263], [0.791, 5.546, 10.758], [4.146, 7.385, 13.596], [2.293, 7.541, 11.721], [6.372, 6.914, 10.588], [8.692, 0.265, 11.795], [3.12, 3.354, 13.203], [10.138, 4.949, 9.744], [6.342, 1.71, 7.652], [2.511, 9.424, 8.475], [1.383, 8.343, 5.966], [10.309, 6.98, 12.856], [2.467, 2.821, 7.413], [5.47, 8.047, 7.346], [5.261, 2.635, 6.836], [5.046, 1.362, 11.844], [9.355, 0.16, 6.602], [1.267, 4.969, 6.616], [10.402, 2.577, 6.527], [9.43, 6.233, 9.002], [3.481, 10.419, 5.817], [10.253, 1.352, 8.777], [1.757, 10.282, 9.593], [5.548, 6.402, 9.289], [2.72, 5.62, 6.296], [4.841, 0.177, 12.932], [9.013, 4.217, 10.644], [5.843, 1.787, 9.215], [5.187, 7.715, 11.358], [0.314, 1.892, 12.696], [7.583, 8.795, 6.017], [6.082, 9.27, 6.482], [6.245, 1.718, 10.772], [3.798, 8.023, 12.139], [9.143, 7.717, 9.549], [2.229, 6.995, 5.532], [9.791, 10.303, 10.717], [9.071, 9.065, 6.673], [2.196, 9.582, 5.247], [9.208, 1.635, 12.492], [1.453, 8.596, 7.572], [3.56, 4.339, 5.629], [7.67, 7.842, 10.258], [3.37, 10.364, 7.457], [10.431, 7.964, 10.509], [4.518, 7.212, 8.354], [3.714, 2.834, 6.316], [9.559, 5.612, 15.011], [8.187, 4.213, 13.199], [9.324, 6.979, 14.146], [7.76, 4.31, 11.683], [0.883, 0.88, 13.813], [0.477, 0.671, 10.048], [7.325, 0.534, 10.99], [3.457, 1.497, 5.386], [0.388, 9.684, 21.401], [3.892, 1.911, 21.61], [7.52, 2.996, 17.883], [6.993, 0.57, 17.462], [2.087, 0.505, 19.309], [7.391, 0.438, 22.99], [5.625, 3.532, 19.622], [7.386, 9.684, 21.403], [9.981, 5.407, 17.594], [7.101, 6.078, 18.519], [2.089, 3.156, 19.728], [5.638, 6.845, 23.421], [7.586, 4.373, 19.368], [3.89, 0.437, 22.989], [8.833, 1.398, 17.069], [7.281, 9.882, 19.182], [2.371, 7.218, 18.126], [2.139, 8.276, 21.886], [9.14, 3.029, 21.906], [9.137, 4.403, 23.375], [2.14, 1.588, 23.425], [9.006, 7.108, 18.364], [5.639, 8.275, 21.886], [0.355, 9.792, 19.164], [2.108, 1.911, 17.905], [5.647, 2.11, 17.839], [5.775, 7.232, 17.411], [3.719, 4.487, 19.312], [3.959, 9.909, 19.264], [7.388, 5.695, 23.0], [3.888, 5.695, 23.0], [5.62, 8.602, 19.666], [9.138, 6.844, 23.421], [5.638, 9.649, 23.353], [4.273, 6.18, 18.467], [2.137, 4.403, 23.374], [5.64, 3.027, 21.906], [4.322, 6.581, 15.849], [3.768, 3.2, 17.764], [9.149, 0.43, 18.888], [0.388, 5.694, 22.999], [5.533, 0.706, 19.444], [3.887, 4.435, 21.421], [0.39, 0.438, 22.989], [9.105, 8.579, 19.802], [3.926, 8.603, 17.64], [1.94, 5.663, 19.292], [0.388, 4.436, 21.419], [5.639, 4.403, 23.374], [7.389, 4.437, 21.42], [2.245, 8.532, 19.744], [0.389, 1.913, 21.61], [9.142, 9.648, 23.354], [2.138, 6.844, 23.419], [5.991, 2.796, 15.817], [3.889, 7.159, 21.604], [0.388, 7.158, 21.602], [9.139, 8.274, 21.886], [9.618, 8.296, 15.071], [9.212, 3.205, 19.841], [2.141, 3.027, 21.906], [9.14, 1.587, 23.428], [7.389, 7.158, 21.603], [7.391, 1.913, 21.611], [6.742, 6.017, 16.042], [5.955, 8.58, 15.628], [0.264, 4.44, 19.312], [5.642, 1.588, 23.428], [2.14, 9.65, 23.354], [1.768, 6.351, 16.44], [9.22, 5.788, 19.852], [3.884, 9.683, 21.401], [7.678, 9.331, 14.461], [0.379, 8.154, 17.999], [0.534, 3.464, 13.062], [0.572, 0.495, 17.117], [3.889, 0.714, 17.335], [2.302, 8.801, 15.197], [2.696, 6.918, 14.985], [7.508, 4.22, 15.105], [5.769, 6.614, 14.487], [0.504, 3.144, 17.692], [4.164, 9.759, 15.753], [4.2, 0.829, 14.304], [7.522, 8.434, 17.781], [1.987, 5.679, 13.807], [4.676, 2.976, 14.305], [1.59, 3.701, 15.418], [6.214, 10.035, 13.504], [8.664, 0.131, 15.498], [9.169, 3.084, 15.841], [7.683, 7.304, 13.919], [10.492, 4.354, 16.118], [0.417, 9.953, 15.182]]}, "run_times": ["melt and quench of 2 cells with the learned potential PET-MAD, 64 runs (166 atoms): 2,006 to 6,057 s each on 4 vCPUs (AMD EPYC, Intel Xeon).", "r²SCAN relaxation, 127 runs (166 atoms): 87 to 971 s each on 16 vCPUs (AMD EPYC, Intel Xeon).", "HSE06 single point, 4 runs (166 atoms): 554 to 1,938 s each on 16 vCPUs (AMD EPYC, Intel Xeon)."]}